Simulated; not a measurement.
{"formula": "CePu4O10", "space_group": "I4/mmm", "property": "band gap", "method": {"name": "HSE06, without phonons or spin–orbit coupling", "program": "dft", "known_error": "We have no test on such magnets, and in our tests on four magnetic dioxides of actinides HSE06 missed the measured gap by 0.3 eV on average."}, "notes": ["HSE06's band edges were sought on its k-mesh, at points where the ground state's bands lie at or near their edges, and where its own levels pointed to a narrower gap. So a place that symmetry doesn't fix is usually taken from those bands, and is only rough.", "Spin–orbit coupling, which is left out, splits a partly filled f shell, and may change this gap markedly.", "Coordinates of k are in the reciprocal axes of the conventional cell.", "The remaining notes are on the crystal's structure and ground state.", "A partly filled 5f shell has several states in r²SCAN, and a calculation can end in one that is up to 0.1 eV per atom above the lowest, with another gap and another ranking of the magnetic orders.", "r²SCAN puts the filled 5f levels of plutonium too high and the empty ones too low, so the real gap may be much wider than r²SCAN's, as it was by 1.5 to 2 eV in our tests of three dioxides.", "r²SCAN can choose the wrong magnetic order, or give one to a crystal that really has none."], "caution": "The crystal's structure or ground state is in some doubt; see the notes after the results.", "structure": {"cell": {"a": 3.818, "c": 27.15}, "sites": [["Ce", "2a", 0, 0, 0], ["Pu", "4e", 0, 0, 0.1998], ["Pu", "4e", 0, 0, 0.4], ["O", "4d", 0, 0.5, 0.25], ["O", "8g", 0, 0.5, 0.0506], ["O", "8g", 0, 0.5, 0.1499]], "relaxed_in": "r²SCAN", "starting_structure": "a guess, made by putting other elements into another crystal's structure, and relaxing or resizing it with learned potentials"}, "values": {"band_gap_eV": 2.62, "gap_type": "indirect", "valence_top_at": "Γ", "conduction_bottom_at": "zone-boundary point k = (0.5, 0, 0.5)", "least_direct_gap_eV": 2.8, "least_direct_gap_at": "near k = (0.38, 0, 0)", "band_gap_with_spin_orbit_eV": null}, "ground_state": {"method": "r²SCAN", "program": "dft", "energy_above_hull_meV_per_atom": 9, "band_gap_eV": 0.87, "band_gap_with_spin_orbit_eV": 0.78, "magnetic_order": "antiferromagnetic", "kind_of_order_is_decided_in_this_method": false}, "notes_on_the_results": {"notes": ["HSE06 with spin–orbit coupling isn't set up here for magnets. The change that the coupling makes in r²SCAN would leave a gap of 2.53 eV, but what it does to this partly filled shell there needn't hold in HSE06.", "The remaining notes are on the crystal's structure and ground state.", "The ground state's moments on plutonium are the spins alone, without the orbital moments that spin–orbit coupling brings. The real moments on plutonium, and their order, may be quite different, or they may vanish.", "The magnetic order is undecided, since the states that were compared may fill their orbitals differently.", "A distortion to a lower symmetry strains the crystal by up to 0.3% and shifts atoms by up to 0.05 Å, which is averaged out in the structure that is given."]}, "run_times": {"this_property": ["HSE06 single point with band energies, 2 runs (15 atoms, 49 k-points, bands at 8 k-points, spin-polarised): 25 to 28 min each on 16 vCPUs (AMD EPYC).", "PBEsol+U single point, with its SCF unconverged (15 atoms, 20 k-points, spin-polarised): 3.2 min on 4 vCPUs (Intel Xeon).", "PBEsol+U single point, 2 runs (15 atoms, 20 k-points, spin-polarised): 60 s to 8.4 min each on 4 vCPUs (Intel Xeon).", "PBEsol+U search for the lowest filling of the orbitals (15 atoms, 20 k-points, spin-polarised, light settings): 5.3 min on 4 vCPUs (Intel Xeon).", "Together these used 15 vCPU-hours."]}}